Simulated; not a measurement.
{"formula": "MgFe2O4", "space_group": "Imma", "property": "the optical frequencies, with the atoms that move in each", "method": {"name": "lattice dynamics at Γ, starting from the crystal as relaxed in vdW-DF-cx", "program": "VASP 6.6.1", "run_in": "vdW-DF-cx", "as_run": ["VASP calculated the vibrations at Γ from displacements in vdW-DF-cx, for the relaxed crystal, in its magnetic order."], "in_general": "The harmonic frequencies at the zone centre of the primitive cell are calculated in the ground state's own method and magnetic order, for a metal or an insulator. They leave out the longitudinal shift, anharmonicity and the rest of the zone, so they can't show that a crystal is stable. Against 15 or more crystals' measurements, r²SCAN's and HSE06's highest frequency was typically 2 or 3% off, more if soft. Our DFT code gives the force constants, or VASP the forces on displaced atoms, from which our own scripts take them. The scripts impose the crystal's symmetry and the acoustic sum rule, and find the modes.", "caveats": ["The ground state's runs didn't search the filling of the open d or f shell, so a state of lower energy, perhaps with a gap, may have been missed.", "The real crystal is a cubic spinel that is mostly inverse, with Mg and Fe mixed on the octahedral sites. This is an ordered model of the wholly inverse one, in Imma, whose a and b axes lie at 45° to the cube's."]}, "notes": ["VASP calculated the vibrations at Γ from displacements in vdW-DF-cx, for the relaxed crystal, in its magnetic order."], "structure": {"cell": {"a": 5.849, "b": 5.954, "c": 8.267}, "sites": [["Mg", "4a", 0, 0, 0], ["Fe", "4c", 0.25, 0.25, 0.25], ["Fe", "4e", 0, 0.25, 0.6217], ["O", "8h", 0, 0.0112, 0.2516], ["O", "8i", 0.2422, 0.25, 0.0148]], "relaxed_in": "vdW-DF-cx", "starting_structure": "a guess, made by putting its elements into the structure of NiFe2O4 from the Materials Project"}, "values": {"lowest_optical_vibration_at_Γ_in_cm⁻¹": 111, "highest_vibration_at_Γ_without_the_longitudinal_shift_in_cm⁻¹": 623}, "notes_on_the_results": {"notes": ["Optical vibrations at Γ in cm⁻¹, each with the element that has the largest share of its kinetic energy: 111 (90% Fe), 136 (75% Fe), 178 (55% Mg), 178 (90% Fe), 200 (80% Fe), 202 (78% Fe), 202 (77% Fe), 208 (70% Fe), 227 (43% Fe), 251 (52% Mg), 258 (100% O), 262 (63% Fe), 271 (79% O), 297 (100% O), 304 (100% O), 317 (100% O), 335 (100% O), 358 (50% Fe), 358 (56% Fe), 373 (70% O), 391 (52% Mg), 394 (49% Mg), 401 (49% O), 410 (47% Fe), 430 (90% O), 434 (54% Mg), 444 (85% O), 447 (87% O), 464 (70% Mg), 469 (89% O), 482 (81% O), 523 (84% O), 526 (90% O), 528 (92% O), 529 (84% O), 539 (86% O), 540 (91% O), 607 (100% O), 623 (98% O).", "Each element's frequency in cm⁻¹, if one of its atoms moved in every primitive cell, all in step, with the other atoms held, as a root mean square over sites and directions: Mg 352, Fe 266 and O 424. The root mean square of all the frequencies at Γ, with the three acoustic ones as zero, is 375 cm⁻¹."]}, "run_times": {"this_calculation": ["VASP, vdW-DF-cx forces in one displaced cell for Γ phonons, 15 runs (14 atoms, 576 k-points, spin-polarised): 12 min to 2.0 h each on 16 vCPUs, summing to 11 h."]}}